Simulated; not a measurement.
{"formula": "Al2O3", "space_group": "R-3c", "property": "the electronic and static permittivities, Born charges and optical vibrations at Γ", "method": {"name": "the dielectric response, starting from the crystal as relaxed in r²SCAN", "program": "our DFT code", "run_in": "r²SCAN", "as_run": ["Our DFT code calculated the response to a field and the vibrations at Γ by perturbation theory in r²SCAN, for the relaxed crystal."], "by_quantity": ["birefringence: r²SCAN, of the electrons alone, at long wavelengths; in size", "refractive index: r²SCAN, of the electrons alone, at long wavelengths"], "in_general": "Perturbation theory gives the electronic permittivity and, except in most magnets, the Born charges. Where it can't take the ground state's functional, another stands in. Harmonic vibrations give the ions' part. Against measurements, r²SCAN's electronic permittivity was typically 5% off (HSE06's 2%), at worst 31% high or 66% low, and the top frequency 3%. Across 120 crystals, r²SCAN's static permittivity was typically 4% off below 20, and 21% above. Our DFT code gives the electrons' response and force constants. A repeat uses VASP. Our own scripts take slopes where runs give only forces or Berry phases, impose symmetry and sum rules, find the modes, and apply Gonze and Lee's formulas."}, "notes": ["Our DFT code calculated the response to a field and the vibrations at Γ by perturbation theory in r²SCAN, for the relaxed crystal."], "values": {"electronic_permittivity": 3.06, "static_permittivity": 9.9, "refractive_index": 1.748, "birefringence": 0.009, "lowest_optical_vibration_at_Γ_in_cm⁻¹": 306, "highest_vibration_at_Γ_without_the_longitudinal_shift_in_cm⁻¹": 758, "highest_vibration_at_Γ_with_the_longitudinal_shift_in_cm⁻¹": 906}, "structure": {"cell": {"a": 4.759, "c": 12.995}, "sites": [["Al", "12c", 0, 0, 0.1481], ["O", "18e", 0.3064, 0, 0.25]], "relaxed_in": "r²SCAN", "starting_structure": "a measured one from the Crystallography Open Database"}, "notes_on_the_results": {"notes": ["Electronic permittivity ε∞, with the ions held: 3.07 in the plane of a and b and 3.04 along c, with a mean of 3.06. Well below the gap and above the vibrations, the mean gives a refractive index of 1.748, and the birefringence is 0.009, with the lower index for a field along c.", "Born charges in e, as means over directions: Al +2.97, O −1.98 (principal values −2.24, −2.08 and −1.62).", "Static permittivity, with the ions free and the cell held: 9.28 in the plane of a and b and 11.3 along c, with a mean of 9.94. Of the 6.88 that the ions add to the mean, 2.18 comes from the vibration at 399 cm⁻¹ (kinetic energy 64% O and 36% Al), 2.04 from that at 570 cm⁻¹ (73% O and 27% Al) and 1.82 from that at 440 cm⁻¹ (59% O and 41% Al). The lowest vibration that adds 0.1 or more is at 384 cm⁻¹ (73% Al and 27% O), and adds 0.16. The polar vibrations' mean frequency, weighted by what each adds and taken over inverse squares, is 461 cm⁻¹.", "Optical vibrations at Γ, without the longitudinal shift, run from 306 to 758 cm⁻¹, and number 27. The lowest one's kinetic energy is 98% Al, and the highest one's 98% O. With the field that a long polar wave brings, the highest frequency in any direction is 906 cm⁻¹, and that vibration's kinetic energy is 54% O and 46% Al."]}, "run_times": {"this_calculation": ["Our DFT code, r²SCAN DFPT Γ-point phonons, permittivity and Born charges with their ground state (10 atoms, 100 k-points, 144-point k-mesh for the field's response in a reduced basis): 91 s on 16 vCPUs (Intel Xeon)."]}}